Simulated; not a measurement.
{"series": "the reactions of one S vacancy (at S42, a vacancy of S) in a stack of h-BN on monolayer MoS₂, by the reagent", "what_changes": "the reagent", "about": "These values are gathered from the members' own records, and the series may have further members that aren't given here. A pair of members is compared in the methods that have both. The methods disagree on it if two put it in opposite orders, each by more than any stated margin, and it's otherwise too close to tell if one is within that margin. Signs are counted likewise. A percentage is null where the mean size is within the margin. Agreement between methods doesn't show that they're right.", "quantities": [{"quantity": "the barrier from the start, in eV", "methods_and_checks": [{"for": ["H that leaves"], "about": "Plane-wave PAW DFT, with waves that fade out about a cutoff of 510 eV and end at 561, the one k-point (¼, ¼, ¼) and 0.01 eV of Gaussian smearing. A learned potential proposed each route, and r²SCAN and HSE06 each relaxed its ends and its elastic band, unless a member's note says otherwise. The other hybrids are single points on HSE06's path, and the other functionals on r²SCAN's. Each member has its own lowest route, so the partner atoms can differ, as well as what the series changes. A route has a start and an end. Each is this route's own local minimum, with the reactants or the products side by side, and their lowest form can lie well under it. In this stack r²SCAN has rVV10 and HSE06 has D3(BJ), and the others have no dispersion. Against 10 measured activation energies of H₂'s reaction with dangling bonds and of the H's loss, with zero-point terms, HSE06 was 0.35 eV off on average (16% of their size). That missed our marks, but beat predicting no change between like cases. The others' mean misses were: HISS 0.36 eV (17%), r²SCAN 0.39 eV (18%). At the Si and Ge of a channel, its barriers counted from H₂ in the gas were on average 0.33 eV too low (21%), and its energies to free an H atom 0.48 eV too high (18%). Some of the measured barriers count from H₂ dissolved in the oxide, which could move that first error by 0.1 eV (6%) either way. Those are all in Si, SiGe, SiC or SiO₂, and no other material's, passivant's or step's energy was checked."}, {"for": ["H₂"], "about": "Plane-wave PAW DFT, with waves that fade out about a cutoff of 510 eV and end at 561, the one k-point (¼, ¼, ¼) and 0.01 eV of Gaussian smearing. A learned potential proposed each route, and r²SCAN and HSE06 each relaxed its ends and its elastic band, unless a member's note says otherwise. The other hybrids are single points on HSE06's path, and the other functionals on r²SCAN's. Each member has its own lowest route, so the partner atoms can differ, as well as what the series changes. A route has a start and an end. Each is this route's own local minimum, with the reactants or the products side by side, and their lowest form can lie well under it. A site alone was relaxed once from the clean stack's structure, with no search for lower forms. In this stack r²SCAN has rVV10 and HSE06 has D3(BJ), and the others have no dispersion. Against 10 measured activation energies of H₂'s reaction with dangling bonds and of the H's loss, with zero-point terms, HSE06 was 0.35 eV off on average (16% of their size). That missed our marks, but beat predicting no change between like cases. The others' mean misses were: HISS 0.36 eV (17%), r²SCAN 0.39 eV (18%). At the Si and Ge of a channel, its barriers counted from H₂ in the gas were on average 0.33 eV too low (21%), and its energies to free an H atom 0.48 eV too high (18%). Some of the measured barriers count from H₂ dissolved in the oxide, which could move that first error by 0.1 eV (6%) either way. Those are all in Si, SiGe, SiC or SiO₂, and no other material's, passivant's or step's energy was checked."}], "members": [{"member": "H that leaves", "note": "The step is H in the S vacancy → the vacancy + H on a nearby anion, in a cell of charge +1. In HSE06 and r²SCAN an atom over 5 Å away moves by over 0.4 Å between the ends, so the energies may include a change in the stack itself.", "HSE06": 1.74, "HISS": 1.79, "r²SCAN": 1.68}, {"member": "H₂", "note": "The step is the S vacancy + H₂ → 2 H on its cations. In HSE06 and r²SCAN an atom over 5 Å away moves by over 0.4 Å between the ends, so the energies may include a change in the stack itself.", "HSE06": 0.23, "HISS": 0.1, "r²SCAN": 0.38, "RPBE": 0.32}], "agreement": {"margin": 0.05, "all methods": {"on_each_member's_sign": {"agree": 2, "disagree": 0}, "on_each_pair's_order": {"agree": 1, "disagree": 0}}, "HISS against HSE06": {"on_each_member's_sign": {"agree": 2, "disagree": 0}, "on_each_pair's_order": {"agree": 1, "disagree": 0}, "mean_difference": -0.04, "mean_absolute_difference_as_percent_of_the_mean_size": 9.1, "mean_absolute_difference_in_changes_between_members_as_percent_of_their_mean_size": 11.9}, "r²SCAN against HSE06": {"on_each_member's_sign": {"agree": 2, "disagree": 0}, "on_each_pair's_order": {"agree": 1, "disagree": 0}, "mean_difference": 0.045, "mean_absolute_difference_as_percent_of_the_mean_size": 10.7, "mean_absolute_difference_in_changes_between_members_as_percent_of_their_mean_size": 13.9}}}, {"quantity": "the reverse barrier, in eV", "methods_and_checks": [{"for": ["H that leaves"], "about": "Plane-wave PAW DFT, with waves that fade out about a cutoff of 510 eV and end at 561, the one k-point (¼, ¼, ¼) and 0.01 eV of Gaussian smearing. A learned potential proposed each route, and r²SCAN and HSE06 each relaxed its ends and its elastic band, unless a member's note says otherwise. The other hybrids are single points on HSE06's path, and the other functionals on r²SCAN's. Each member has its own lowest route, so the partner atoms can differ, as well as what the series changes. A route has a start and an end. Each is this route's own local minimum, with the reactants or the products side by side, and their lowest form can lie well under it. In this stack r²SCAN has rVV10 and HSE06 has D3(BJ), and the others have no dispersion. Against 10 measured activation energies of H₂'s reaction with dangling bonds and of the H's loss, with zero-point terms, HSE06 was 0.35 eV off on average (16% of their size). That missed our marks, but beat predicting no change between like cases. The others' mean misses were: HISS 0.36 eV (17%), r²SCAN 0.39 eV (18%). At the Si and Ge of a channel, its barriers counted from H₂ in the gas were on average 0.33 eV too low (21%), and its energies to free an H atom 0.48 eV too high (18%). Some of the measured barriers count from H₂ dissolved in the oxide, which could move that first error by 0.1 eV (6%) either way. Those are all in Si, SiGe, SiC or SiO₂, and no other material's, passivant's or step's energy was checked."}, {"for": ["H₂"], "about": "Plane-wave PAW DFT, with waves that fade out about a cutoff of 510 eV and end at 561, the one k-point (¼, ¼, ¼) and 0.01 eV of Gaussian smearing. A learned potential proposed each route, and r²SCAN and HSE06 each relaxed its ends and its elastic band, unless a member's note says otherwise. The other hybrids are single points on HSE06's path, and the other functionals on r²SCAN's. Each member has its own lowest route, so the partner atoms can differ, as well as what the series changes. A route has a start and an end. Each is this route's own local minimum, with the reactants or the products side by side, and their lowest form can lie well under it. A site alone was relaxed once from the clean stack's structure, with no search for lower forms. In this stack r²SCAN has rVV10 and HSE06 has D3(BJ), and the others have no dispersion. Against 10 measured activation energies of H₂'s reaction with dangling bonds and of the H's loss, with zero-point terms, HSE06 was 0.35 eV off on average (16% of their size). That missed our marks, but beat predicting no change between like cases. The others' mean misses were: HISS 0.36 eV (17%), r²SCAN 0.39 eV (18%). At the Si and Ge of a channel, its barriers counted from H₂ in the gas were on average 0.33 eV too low (21%), and its energies to free an H atom 0.48 eV too high (18%). Some of the measured barriers count from H₂ dissolved in the oxide, which could move that first error by 0.1 eV (6%) either way. Those are all in Si, SiGe, SiC or SiO₂, and no other material's, passivant's or step's energy was checked."}], "members": [{"member": "H that leaves", "note": "The step is H in the S vacancy → the vacancy + H on a nearby anion, in a cell of charge +1. In HSE06 and r²SCAN an atom over 5 Å away moves by over 0.4 Å between the ends, so the energies may include a change in the stack itself.", "HSE06": 1.2, "HISS": 1.38, "r²SCAN": 1.13}, {"member": "H₂", "note": "The step is the S vacancy + H₂ → 2 H on its cations. In HSE06 and r²SCAN an atom over 5 Å away moves by over 0.4 Å between the ends, so the energies may include a change in the stack itself.", "HSE06": 1.1, "HISS": 0.93, "r²SCAN": 0.96, "RPBE": 0.9}], "agreement": {"margin": 0.05, "all methods": {"on_each_member's_sign": {"agree": 2, "disagree": 0}, "on_each_pair's_order": {"agree": 1, "disagree": 0}}, "HISS against HSE06": {"on_each_member's_sign": {"agree": 2, "disagree": 0}, "on_each_pair's_order": {"agree": 1, "disagree": 0}, "mean_difference": 0.005, "mean_absolute_difference_as_percent_of_the_mean_size": 15.2, "mean_absolute_difference_in_changes_between_members_as_percent_of_their_mean_size": 350.0}, "r²SCAN against HSE06": {"on_each_member's_sign": {"agree": 2, "disagree": 0}, "on_each_pair's_order": {"agree": 1, "disagree": 0}, "mean_difference": -0.105, "mean_absolute_difference_as_percent_of_the_mean_size": 9.1, "mean_absolute_difference_in_changes_between_members_as_percent_of_their_mean_size": 70.0}}}, {"quantity": "the reaction energy, in eV", "methods_and_checks": [{"for": ["H that leaves"], "about": "Plane-wave PAW DFT, with waves that fade out about a cutoff of 510 eV and end at 561, the one k-point (¼, ¼, ¼) and 0.01 eV of Gaussian smearing. A learned potential proposed each route, and r²SCAN and HSE06 each relaxed its ends and its elastic band, unless a member's note says otherwise. The other hybrids are single points on HSE06's path, and the other functionals on r²SCAN's. Each member has its own lowest route, so the partner atoms can differ, as well as what the series changes. A route has a start and an end. Each is this route's own local minimum, with the reactants or the products side by side, and their lowest form can lie well under it. In this stack r²SCAN has rVV10 and HSE06 has D3(BJ), and the others have no dispersion. Against 10 measured activation energies of H₂'s reaction with dangling bonds and of the H's loss, with zero-point terms, HSE06 was 0.35 eV off on average (16% of their size). That missed our marks, but beat predicting no change between like cases. The others' mean misses were: HISS 0.36 eV (17%), r²SCAN 0.39 eV (18%). At the Si and Ge of a channel, its barriers counted from H₂ in the gas were on average 0.33 eV too low (21%), and its energies to free an H atom 0.48 eV too high (18%). Some of the measured barriers count from H₂ dissolved in the oxide, which could move that first error by 0.1 eV (6%) either way. Those are all in Si, SiGe, SiC or SiO₂, and no other material's, passivant's or step's energy was checked."}, {"for": ["H₂"], "about": "Plane-wave PAW DFT, with waves that fade out about a cutoff of 510 eV and end at 561, the one k-point (¼, ¼, ¼) and 0.01 eV of Gaussian smearing. A learned potential proposed each route, and r²SCAN and HSE06 each relaxed its ends and its elastic band, unless a member's note says otherwise. The other hybrids are single points on HSE06's path, and the other functionals on r²SCAN's. Each member has its own lowest route, so the partner atoms can differ, as well as what the series changes. A route has a start and an end. Each is this route's own local minimum, with the reactants or the products side by side, and their lowest form can lie well under it. A site alone was relaxed once from the clean stack's structure, with no search for lower forms. In this stack r²SCAN has rVV10 and HSE06 has D3(BJ), and the others have no dispersion. Against 10 measured activation energies of H₂'s reaction with dangling bonds and of the H's loss, with zero-point terms, HSE06 was 0.35 eV off on average (16% of their size). That missed our marks, but beat predicting no change between like cases. The others' mean misses were: HISS 0.36 eV (17%), r²SCAN 0.39 eV (18%). At the Si and Ge of a channel, its barriers counted from H₂ in the gas were on average 0.33 eV too low (21%), and its energies to free an H atom 0.48 eV too high (18%). Some of the measured barriers count from H₂ dissolved in the oxide, which could move that first error by 0.1 eV (6%) either way. Those are all in Si, SiGe, SiC or SiO₂, and no other material's, passivant's or step's energy was checked."}], "members": [{"member": "H that leaves", "note": "The step is H in the S vacancy → the vacancy + H on a nearby anion, in a cell of charge +1. In HSE06 and r²SCAN an atom over 5 Å away moves by over 0.4 Å between the ends, so the energies may include a change in the stack itself.", "HSE06": 0.54, "HISS": 0.41, "r²SCAN": 0.55}, {"member": "H₂", "note": "The step is the S vacancy + H₂ → 2 H on its cations. In HSE06 and r²SCAN an atom over 5 Å away moves by over 0.4 Å between the ends, so the energies may include a change in the stack itself.", "HSE06": -0.87, "HISS": -0.83, "r²SCAN": -0.58, "RPBE": -0.58}], "agreement": {"margin": 0.05, "all methods": {"on_each_member's_sign": {"agree": 2, "disagree": 0}, "on_each_pair's_order": {"agree": 1, "disagree": 0}}, "HISS against HSE06": {"on_each_member's_sign": {"agree": 2, "disagree": 0}, "on_each_pair's_order": {"agree": 1, "disagree": 0}, "mean_difference": -0.045, "mean_absolute_difference_as_percent_of_the_mean_size": 12.1, "mean_absolute_difference_in_changes_between_members_as_percent_of_their_mean_size": 12.1}, "r²SCAN against HSE06": {"on_each_member's_sign": {"agree": 2, "disagree": 0}, "on_each_pair's_order": {"agree": 1, "disagree": 0}, "mean_difference": 0.15, "mean_absolute_difference_as_percent_of_the_mean_size": 21.3, "mean_absolute_difference_in_changes_between_members_as_percent_of_their_mean_size": 19.9}}}]}